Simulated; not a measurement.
{"subject": "A step of wet etching: the Si–Si bond of Si(OH)₃–Si(SiH₃)₂GeH₃, attacked in water by HO₂⁻, as an oxidant, with 3 further water molecules", "context": "The cluster is a free molecule that stands for one site of SiGe, with no lattice to hold it. The etchant is met in the SC-1 clean. Clusters and etchants are crossed systematically, so this needn't be a workable etch, and one step's rate isn't a film's etch rate.", "cluster_smiles": "O[Si:1](O)(O)[Si:2]([SiH3])([SiH3])[GeH3]", "etchant_smiles": "[O-:3][OH:4]", "numbered_atoms": "1 is the centre, 2 leaves it, and 3 or an atom like it attacks, and parts from 4. Protons on N, O, S and halogens are free to move, so the names are of the starting forms.", "total_charge": -1, "method": {"search": "A learned potential (OrbMol-v2), with a correction for the solvent that we fitted to DFT, searched at random for the complexes, intermediates and saddles, with protons passing directly or by way of the other molecules. It kept only paths on which the named etchant breaks the named bond, though a water may bind the centre too, and which leave the cluster's other bonds whole. So an attack by another of the molecules, on another bond or on a capping group may be faster. Most of that search ran on a quicker network that we taught to copy the potential, which then refined the lowest. All structures are closed shells, so no path by way of radicals, or of the solid's own electrons and holes, was searched.", "structures_and_vibrations": "B3LYP-D4 in PySCF, in a C-PCM continuum of water with SMD's radii (but at least 2 Å for metals), then converged the lowest candidates, followed each saddle downhill to both its ends by relaxations in short steps, and gave the vibrations, by differences of its forces. Its basis is def2-SVP on H to F, and def2-TZVP on heavier atoms without the main groups' f functions, with diffuse functions on N, chalcogens and halogens. Every structure, vibration and energy here is from DFT or beyond. ", "energies": "Final energies are single points by PySCF, in the def2-TZVPD basis with density fitting, in SMD's continuum of water at 25 °C, with SMD18's radii for Br and I and at least 2 Å for each metal. Elements past Kr have def2's scalar-relativistic core potentials, and there is no other relativity, no spin–orbit coupling and no counterpoise correction. The second continuum is C-PCM, with 1.2 times the van der Waals radii (1.32 Å for H, and at least 2.4 Å for metals) and no surface tensions. The values in a vacuum are on the same structures. There most ions with two or more negative charges don't bind their last electrons, which only the basis holds in. CCSD(T) is a composite estimate of its basis limit in a vacuum, with ωB97M-V's solvation energy added: Hartree–Fock in quadruple zeta, MP2's correlation extrapolated from triple and quadruple zeta (both by PySCF), and Psi4's DLPNO-CCSD(T) less its local MP2 in triple zeta, with its normal cut-offs, but for a tight one on pairs and looser ones on triples. The bases are jun-cc-pV(n+d)Z for H, B to F and Al to Cl, cc-pwCVnZ for the d block, and aug-cc-pwCVnZ less its highest diffuse shell for the heavier p block, with core potentials from Cu on. The d block's outer cores and the heavier p block's d shells are correlated, and other cores are frozen. On 14 small reactions of ours, the local approximation was 0.014 eV (0.6% of their mean size) from canonical CCSD(T) on average, and at most 0.04 eV (3%), and bound every complex a little too weakly.", "charges_and_bond_orders": "Charges, Wiberg's bond orders (both in intrinsic atomic orbitals) and frontier levels are ωB97M-V's in SMD. Atoms are numbered by their lines in that point's own structure, and angles are in degrees.", "free_energies": "A free energy adds to each method's energy the zero-point and thermal terms of a rigid rotor and harmonic oscillator, with Grimme's free-rotor entropy for soft modes, at 1 mol/L. Each state is the lowest arrangement that was found for it, with no symmetry number or entropy of conformers, so values are for one bond. Changes of conformer and of hydrogen bonds, the moves of protons away from an intermediate's centre or within the reactants' and products' complexes, and a metal's uptake of water are all taken to be fast.", "barriers_and_rates": "The barrier is the largest rise in free energy along the path, from the separate reactants, their complex, or any intermediate that is reached before that rise's top. B3LYP-D4, with estimated thermal terms, judges which minima off the path are so reached. But where such a minimum seemed deep enough to raise the barrier, and its way in lay within about 30 kJ/mol of that top, ωB97M-V at 25 °C settles it for all methods. Every method's barrier is along the path that is lowest by ωB97M-V, which needn't be its own lowest. Rates are Eyring's, with no tunnelling or recrossing. The continuum is that of pure water at 25 °C at every temperature, which is a rough stand-in for a hot or concentrated bath, and its own entropy is counted in the energy. Bringing molecules together costs a gas's entropy here, so a barrier from the separate reactants probably grows too fast with temperature, by roughly 15 kJ/mol in 100 K, and these rates give no reliable activation energy."}, "known_errors": "These calculations missed their check against measurements, in every method. On 31 measured rates of molecules in water, ωB97M-V's barriers are 13 kJ/mol (17%) off on average, which is over a hundredfold in rate. It orders 49 of 53 clearly different pairs of molecules' rates rightly, but its differences are about as far off as the measured ones are large. Against 19 etch rates of Si, Ge and their compounds, each taken as one site's barrier, it's 27 kJ/mol (30%) off, and orders only 16 of 21 clear pairs rightly, so it doesn't predict selectivities. Its 22 activation energies are 30 kJ/mol (51%) too low on average. No molecule tested an oxidation, fluoride's attack on Si, or any bond of Si or Ge but Si–O, and nothing tested HfO₂, ZrO₂, a low-k film or any III–V compound but AlN. For Si–Si and Si–H bonds, ωB97M-V's barriers are 4 kJ/mol (5%) off on average against five etch rates of silicon, in baths with no oxidant. In our oxidations by peroxides, ωB97M-V is on average 14 kJ/mol (about 12% of the barrier) above CCSD(T) at 100 highest saddles whose O–O is over 1.7 Å, by up to 49, but on average level with it at 292 shorter ones. So a barrier with a long O–O is probably too high, and its choice between two mechanisms with unlike O–O lengths is unreliable. The products' complex is the lowest oxidised form that was found, which may lie further steps beyond the last saddle. In our own tests, three new searches in place of the one, with an earlier and less thorough way of following them up, moved 102 barriers by 4 kJ/mol (6%) on average, 13 of them by over 10, and by at most 26. Converging and vibrating the structures again in a triple-zeta basis on every atom moved 21 smaller cases' barriers by 1.2 kJ/mol (1.4%) on average, and by at most 4. The forces leave out the grid's response. Adding it, on a finer grid, moved 34 structures' free energies by 0.3 kJ/mol on average (0.4% of a typical barrier), and by at most 3.", "separate_reactants": {"about": "The zero of every level is the cluster alone at 1 mol/L, and the etchant together with its waters at 1 mol/L, each in the continuum. The etchant's waters are arranged as in a further search, for forms with fewer hydrogen bonds, whose softer vibrations lower the free energy. ", "cluster": {"centre": "Si2", "centre's_charge": 1.59, "centre's_neighbours": [{"atoms": "Si2–Si5", "group": "Si(Ge)(Si)(Si), which leaves", "length_ang": 2.332, "bond_order": 0.88, "charge": -0.25}, {"atoms": "Si2–O1", "group": "OH", "length_ang": 1.649, "bond_order": 0.74, "charge": -0.91, "hydrogen_bonds_accepted": 0, "angle_from_the_leaving_atom": 113}, {"atoms": "Si2–O3", "group": "OH", "length_ang": 1.649, "bond_order": 0.74, "charge": -0.91, "hydrogen_bonds_accepted": 0, "angle_from_the_leaving_atom": 114}, {"atoms": "Si2–O4", "group": "OH", "length_ang": 1.649, "bond_order": 0.76, "charge": -0.91, "hydrogen_bonds_accepted": 0, "angle_from_the_leaving_atom": 106}], "highest_filled_eV": -9.617, "lowest_empty_eV": 0.72}, "etchant_with_its_waters": {"molecules": "HO₂⁻ + 3 H₂O", "highest_filled_eV": -8.871, "imaginary_modes_counted_as_real_per_cm": ["54i"]}}, "mechanism": "oxidation in several steps", "lowest_path_found": [{"point": "the reactants' complex", "molecules": "GeSi₄H₁₁O₃⁻ + H₂O₂ + 3 H₂O", "free_energy_at_25_C_kJ_per_mol": {"ωB97M-V": -3.9, "PBE0-D3(BJ)": -8.9, "r²SCAN-D4": -11.6, "LC-ωPBE-D3(BJ)": -0.7, "ωB97M-V in C-PCM": -3.4}, "energy_without_thermal_terms_by_ωB97M-V_kJ_per_mol": -91.5, "centre": "Si2", "centre's_charge": 1.58, "centre's_neighbours": [{"atoms": "Si2–Si5", "group": "Si(Ge)(Si)(Si), which leaves", "length_ang": 2.351, "bond_order": 0.82, "charge": -0.27}, {"atoms": "Si2–O1", "group": "OH", "length_ang": 1.663, "bond_order": 0.72, "charge": -0.94, "hydrogen_bonds_accepted": 0, "angle_from_the_leaving_atom": 108}, {"atoms": "Si2–O3", "group": "OH", "length_ang": 1.668, "bond_order": 0.7, "charge": -0.92, "hydrogen_bonds_accepted": 0, "angle_from_the_leaving_atom": 108}, {"atoms": "Si2–O4", "group": "O", "length_ang": 1.598, "bond_order": 0.92, "charge": -1.03, "hydrogen_bonds_accepted": 3, "angle_from_the_leaving_atom": 113}]}, {"point": "saddle 1", "what": "Between the two ends of its descents, Si2–O9 forms.", "unstable_mode_per_cm": "124i", "that_mode_mostly_changes": ["Si2–O9"], "free_energy_at_25_C_kJ_per_mol": {"ωB97M-V": 31.2, "PBE0-D3(BJ)": 36.6, "r²SCAN-D4": 30.8, "LC-ωPBE-D3(BJ)": 40.9, "ωB97M-V in C-PCM": 28.0}, "energy_without_thermal_terms_by_ωB97M-V_kJ_per_mol": -56.2, "centre": "Si2", "centre's_charge": 1.55, "centre's_neighbours": [{"atoms": "Si2–Si5", "group": "Si(Ge)(Si)(Si), which leaves", "length_ang": 2.33, "bond_order": 0.85, "charge": -0.19}, {"atoms": "Si2–O1", "group": "OH", "length_ang": 1.657, "bond_order": 0.75, "charge": -0.92, "hydrogen_bonds_accepted": 0, "angle_from_the_leaving_atom": 119}, {"atoms": "Si2–O3", "group": "OH", "length_ang": 1.669, "bond_order": 0.71, "charge": -0.9, "hydrogen_bonds_accepted": 1, "angle_from_the_leaving_atom": 118}, {"atoms": "Si2–O4", "group": "OH", "length_ang": 1.698, "bond_order": 0.65, "charge": -0.9, "hydrogen_bonds_accepted": 1, "angle_from_the_leaving_atom": 100}, {"atoms": "Si2–O9", "group": "O(O)", "length_ang": 2.364, "bond_order": 0.21, "charge": -0.57, "hydrogen_bonds_accepted": 1, "angle_from_the_leaving_atom": 75}]}, {"point": "intermediate 1", "what": "an adduct", "molecules": "GeSi₄H₁₃O₅⁻ + 3 H₂O", "free_energy_at_25_C_kJ_per_mol": {"ωB97M-V": 4.4, "PBE0-D3(BJ)": 11.2, "r²SCAN-D4": 1.7, "LC-ωPBE-D3(BJ)": 17.0, "ωB97M-V in C-PCM": 3.0}, "energy_without_thermal_terms_by_ωB97M-V_kJ_per_mol": -82.5, "centre": "Si2", "centre's_charge": 1.58, "centre's_neighbours": [{"atoms": "Si2–Si5", "group": "Si(Ge)(Si)(Si), which leaves", "length_ang": 2.384, "bond_order": 0.77, "charge": -0.24}, {"atoms": "Si2–O1", "group": "OH", "length_ang": 1.765, "bond_order": 0.54, "charge": -0.9, "hydrogen_bonds_accepted": 1, "angle_from_the_leaving_atom": 93}, {"atoms": "Si2–O3", "group": "OH", "length_ang": 1.686, "bond_order": 0.71, "charge": -0.92, "hydrogen_bonds_accepted": 0, "angle_from_the_leaving_atom": 122}, {"atoms": "Si2–O4", "group": "OH", "length_ang": 1.695, "bond_order": 0.67, "charge": -0.88, "hydrogen_bonds_accepted": 1, "angle_from_the_leaving_atom": 119}, {"atoms": "Si2–O9", "group": "O(O)", "length_ang": 1.827, "bond_order": 0.51, "charge": -0.54, "hydrogen_bonds_accepted": 1, "angle_from_the_leaving_atom": 82}], "imaginary_modes_counted_as_real_per_cm": ["56i"]}, {"point": "saddle 2", "what": "Between the two ends of its descents, Si5–O9 forms, Si2–Si5 breaks, O9–O10 breaks, H14 moves from O1 to O13 and H31 moves from O13 to O10.", "unstable_mode_per_cm": "454i", "that_mode_mostly_changes": ["O9–O10", "Si5–O9"], "free_energy_at_25_C_kJ_per_mol": {"ωB97M-V": 36.1, "PBE0-D3(BJ)": 31.2, "r²SCAN-D4": -2.1, "LC-ωPBE-D3(BJ)": 67.7, "ωB97M-V in C-PCM": 32.8}, "energy_without_thermal_terms_by_ωB97M-V_kJ_per_mol": -49.1, "centre": "Si2", "centre's_charge": 1.66, "centre's_neighbours": [{"atoms": "Si2–Si5", "group": "Si(Ge)(O)(Si)(Si), which leaves", "length_ang": 2.476, "bond_order": 0.57, "charge": -0.17}, {"atoms": "Si2–O1", "group": "OH", "length_ang": 1.668, "bond_order": 0.72, "charge": -0.93, "hydrogen_bonds_accepted": 0, "angle_from_the_leaving_atom": 125}, {"atoms": "Si2–O3", "group": "OH", "length_ang": 1.698, "bond_order": 0.65, "charge": -0.88, "hydrogen_bonds_accepted": 1, "angle_from_the_leaving_atom": 120}, {"atoms": "Si2–O4", "group": "OH", "length_ang": 1.724, "bond_order": 0.61, "charge": -0.93, "hydrogen_bonds_accepted": 0, "angle_from_the_leaving_atom": 91}, {"atoms": "Si2–O9", "group": "O(O)(Si)", "length_ang": 1.733, "bond_order": 0.6, "charge": -0.6, "hydrogen_bonds_accepted": 0, "angle_from_the_leaving_atom": 68}], "other_changing_bonds": [{"atoms": "Si5–O9", "length_ang": 2.442, "bond_order": 0.19}, {"atoms": "O9–O10", "length_ang": 1.664, "bond_order": 0.76}]}, {"point": "the products' complex", "molecules": "GeSi₄H₁₁O₄⁻ + 4 H₂O", "free_energy_at_25_C_kJ_per_mol": {"ωB97M-V": -513.7, "PBE0-D3(BJ)": -493.9, "r²SCAN-D4": -508.8, "LC-ωPBE-D3(BJ)": -499.3, "ωB97M-V in C-PCM": -516.0}, "energy_without_thermal_terms_by_ωB97M-V_kJ_per_mol": -599.6, "centre": "Si2", "centre's_charge": 1.86, "centre's_neighbours": [{"atoms": "Si2–Si5", "group": "Si(Ge)(O)(Si)(Si), which leaves", "length_ang": 3.116, "bond_order": 0, "charge": 0.57}, {"atoms": "Si2–O1", "group": "OH", "length_ang": 1.652, "bond_order": 0.72, "charge": -0.95, "hydrogen_bonds_accepted": 0}, {"atoms": "Si2–O3", "group": "O", "length_ang": 1.59, "bond_order": 0.94, "charge": -1.08, "hydrogen_bonds_accepted": 2}, {"atoms": "Si2–O4", "group": "OH", "length_ang": 1.648, "bond_order": 0.73, "charge": -0.95, "hydrogen_bonds_accepted": 0}, {"atoms": "Si2–O9", "group": "O(Si)", "length_ang": 1.666, "bond_order": 0.65, "charge": -1.01, "hydrogen_bonds_accepted": 0}], "imaginary_modes_counted_as_real_per_cm": ["10i"]}], "barrier": {"at_25_C_kJ_per_mol": {"ωB97M-V": 40.0, "PBE0-D3(BJ)": 45.5, "r²SCAN-D4": 42.3, "LC-ωPBE-D3(BJ)": 68.4, "ωB97M-V in C-PCM": 36.2}, "range_over_the_methods_kJ_per_mol": 32.2, "that_range_as_percent_of_ωB97M-V's_barrier": 80, "by_ωB97M-V_it_runs": "from the reactants' complex to saddle 2", "its_parts_by_ωB97M-V_kJ_per_mol": {"energy_in_a_vacuum": 24.0, "the_continuum": 18.4, "zero_point_energy": -4.3, "thermal_enthalpy": -0.9, "minus_T_times_entropy": 2.8}, "the_same_rise_by_the_structures'_B3LYP-D4_kJ_per_mol": 43.2}, "rates": [{"celsius": 25, "barrier_by_ωB97M-V_kJ_per_mol": 40.0, "log10_of_the_rate_per_second_with_1_mol_per_L_of_etchant": {"ωB97M-V": 5.8, "PBE0-D3(BJ)": 4.8, "r²SCAN-D4": 5.4, "LC-ωPBE-D3(BJ)": 0.8, "ωB97M-V in C-PCM": 6.5}, "log10_of_the_dilute_rate_constant_from_the_separate_reactants_by_ωB97M-V_L_per_mol_s": 6.5}, {"celsius": 80, "barrier_by_ωB97M-V_kJ_per_mol": 48.9, "log10_of_the_rate_per_second_with_1_mol_per_L_of_etchant": {"ωB97M-V": 5.6, "PBE0-D3(BJ)": 5.5, "r²SCAN-D4": 6.4, "LC-ωPBE-D3(BJ)": 1.0, "ωB97M-V in C-PCM": 6.1}}], "net_reaction": {"about": "That bond's reaction with the neutral reagent, between separate molecules in the continuum with no explicit water, each at 1 mol/L but for water, which is pure. The path's own products may differ from these, as by taking up water. Against eight measured equilibria, ωB97M-V's net reactions are 28 kJ/mol (109%) too favourable for the four in which HF replaces a borate's OH, and 6 (47%) off on average for the rest.", "smiles": "OO + O[Si](O)(O)[Si]([SiH3])([SiH3])[GeH3] >> O + O[Si](O)(O)O[Si]([SiH3])([SiH3])[GeH3]", "free_energy_at_25_C_kJ_per_mol": {"ωB97M-V": -512.8, "PBE0-D3(BJ)": -487.5, "r²SCAN-D4": -502.1, "LC-ωPBE-D3(BJ)": -501.3, "CCSD(T)": -522.6, "ωB97M-V in C-PCM": -511.8}, "energy_without_thermal_terms_by_ωB97M-V_kJ_per_mol": -526.6}, "other_saddles_or_held_points": {"about": "These are the structures' own B3LYP-D4 energies, with no thermal terms, above the reactants' complex. None is on the paths above.", "list": [{"between": ["the products' complex", "an intermediate with the bond broken and a new group on the centre"], "is_a_saddle": true, "energy_kJ_per_mol": 37.9, "changing_bonds_ang": ["Si–O 2.75", "O–O 1.62", "O–H 2.04"]}, {"between": ["an intermediate with the bond broken and a new group on the centre", "an adduct"], "is_a_saddle": true, "energy_kJ_per_mol": 55.4, "changing_bonds_ang": ["Si–Si 2.85"]}, {"between": ["the reactants' complex", "an adduct"], "is_a_saddle": true, "energy_kJ_per_mol": 69.0, "changing_bonds_ang": ["Si–O 2.42"]}]}, "starts_in_the_search": 7870, "series": ["Si(OH)₃ bound to a larger piece of Si or SiGe, in which what changes is the group that leaves", "Si(OH)₃–Si(SiH₃)₂GeH₃ with each etchant"], "structures_ang": {"the separate cluster": ["O -0.072 -0.999 -2.744", "Si -0.601 0.188 -1.729", "O -2.232 0.014 -1.905", "O -0.088 1.682 -2.201", "Si 0.145 -0.071 0.465", "Si -0.817 1.595 1.802", "Si 2.479 0.127 0.483", "Ge -0.511 -2.241 1.233", "H 0.883 -1.128 -2.843", "H -2.814 0.622 -1.426", "H -0.296 1.999 -3.095", "H -0.419 1.421 3.224", "H -0.378 2.942 1.352", "H -2.300 1.531 1.718", "H 3.085 -0.851 -0.460", "H 2.890 1.495 0.069", "H 3.021 -0.135 1.843", "H -2.045 -2.389 1.180", "H 0.118 -3.336 0.347", "H -0.048 -2.464 2.687"], "the reactants' complex": ["O 1.494 1.971 -0.684", "Si 1.475 0.488 0.068", "O 2.859 0.375 0.993", "O 1.460 -0.711 -0.989", "Si -0.367 0.443 1.528", "Si -0.571 -1.684 2.481", "Si -0.116 2.012 3.248", "Ge -2.418 0.945 0.396", "O 1.729 0.088 -3.453", "O 1.028 1.348 -3.348", "O 2.096 -3.159 -0.094", "O -0.844 -1.731 -1.833", "O -1.477 0.425 -3.354", "H 1.311 1.920 -1.652", "H 3.001 1.045 1.679", "H 0.065 1.068 -3.392", "H -0.823 -2.702 1.425", "H 0.670 -2.070 3.205", "H -1.700 -1.747 3.450", "H -0.069 3.395 2.698", "H -1.245 1.945 4.215", "H 1.147 1.781 4.003", "H -3.036 -0.318 -0.243", "H -3.462 1.528 1.375", "H -2.198 1.984 -0.725", "H 1.864 -2.247 -0.424", "H 0.010 -1.365 -1.456", "H 1.240 -3.586 0.055", "H 1.676 -0.269 -2.501", "H -1.445 -1.803 -1.076", "H -2.023 1.013 -2.809", "H -1.329 -0.380 -2.787"], "saddle 1": ["O 0.224 -2.199 1.666", "Si 0.468 -1.221 0.352", "O 0.133 -1.928 -1.122", "O 2.165 -1.258 0.305", "Si 0.109 1.069 0.585", "Si 2.034 2.238 1.241", "Si -1.554 1.507 2.178", "Ge -0.651 1.992 -1.484", "O -1.881 -0.951 0.345", "O -2.452 -1.466 -0.896", "O 3.376 -0.088 -1.944", "O -2.512 -2.605 2.210", "O 1.130 -0.885 -3.469", "H -0.699 -2.404 1.930", "H -0.839 -1.950 -1.299", "H 2.567 -2.140 0.338", "H 2.563 1.705 2.529", "H 3.130 2.149 0.239", "H 1.742 3.684 1.454", "H -2.868 1.797 1.547", "H -1.192 2.702 2.995", "H -1.729 0.376 3.127", "H -1.861 1.207 -2.041", "H 0.449 1.976 -2.569", "H -1.103 3.460 -1.308", "H -2.617 -0.655 -1.409", "H 2.673 -0.309 -2.591", "H 3.015 -0.450 -1.105", "H -2.784 -2.096 2.988", "H -2.410 -1.920 1.466", "H 0.752 -1.263 -2.638", "H 0.621 -0.074 -3.619"], "intermediate 1": ["O 2.063 -1.453 -0.273", "Si 0.308 -1.425 -0.087", "O 0.331 -2.900 0.729", "O 0.110 -1.446 -1.770", "Si 0.343 0.663 1.061", "Si 2.316 0.892 2.305", "Si -1.426 1.034 2.549", "Ge 0.369 2.526 -0.446", "O -1.496 -1.244 0.136", "O -2.297 -2.416 -0.256", "O -2.357 -1.505 -2.920", "O -3.037 0.612 -1.170", "O 3.453 0.275 -1.822", "H 2.551 -1.774 0.498", "H -0.553 -3.219 0.964", "H 0.936 -1.584 -2.256", "H 2.573 -0.317 3.138", "H 3.501 1.083 1.425", "H 2.254 2.059 3.229", "H -2.712 1.297 1.850", "H -1.162 2.203 3.436", "H -1.627 -0.147 3.435", "H 1.655 2.562 -1.304", "H 0.305 3.872 0.314", "H -0.820 2.510 -1.434", "H -2.439 -2.258 -1.220", "H -1.403 -1.459 -2.673", "H -2.720 -0.674 -2.547", "H -2.517 1.417 -1.319", "H -2.448 0.037 -0.621", "H 2.948 -0.345 -1.236", "H 2.999 1.125 -1.713"], "saddle 2": ["O -0.528 2.343 -1.776", "Si -0.600 0.735 -1.336", "O -0.069 -0.346 -2.534", "O -2.283 0.644 -1.698", "Si -1.002 -0.072 0.970", "Si -2.740 1.230 1.854", "Si 0.682 -0.174 2.580", "Ge -1.898 -2.286 0.753", "O 0.873 0.633 -0.427", "O 2.265 1.042 -1.242", "O 3.472 -1.355 -0.439", "O 1.310 -2.535 -1.656", "O 1.854 3.636 -0.873", "H 0.271 2.826 -1.480", "H -0.739 -0.557 -3.199", "H -2.684 -0.227 -1.568", "H -3.009 0.915 3.287", "H -2.412 2.682 1.782", "H -4.014 1.026 1.111", "H 1.294 1.166 2.798", "H 1.769 -1.102 2.164", "H 0.188 -0.648 3.906", "H -2.627 -2.776 2.027", "H -2.915 -2.352 -0.413", "H -0.791 -3.323 0.446", "H 2.805 0.285 -0.918", "H 2.704 -1.839 -0.835", "H 3.344 -1.433 0.519", "H 0.733 -2.947 -0.995", "H 0.795 -1.754 -1.982", "H 2.196 2.705 -0.888", "H 1.758 3.856 0.066"], "the products' complex": ["O -2.063 2.169 -0.853", "Si -1.528 0.986 0.168", "O -0.374 1.431 1.167", "O -2.919 0.484 0.895", "Si 0.331 -1.215 -1.021", "Si 1.523 -1.557 0.976", "Si -0.415 -3.291 -1.828", "Ge 1.811 -0.264 -2.660", "O -0.998 -0.256 -0.808", "O 0.134 3.226 -2.154", "O -0.343 0.721 3.655", "O -2.464 -0.908 3.218", "O 1.661 2.580 0.017", "H -1.347 2.591 -1.387", "H 0.906 2.104 0.498", "H -2.816 -0.042 1.725", "H 2.467 -2.691 0.764", "H 2.323 -0.374 1.384", "H 0.612 -1.925 2.092", "H 0.746 -4.193 -2.058", "H -1.334 -3.950 -0.860", "H -1.144 -3.132 -3.117", "H 2.564 -1.375 -3.426", "H 1.015 0.564 -3.694", "H 2.875 0.664 -2.034", "H 0.380 2.623 -2.873", "H 0.485 0.244 3.814", "H -0.313 1.001 2.677", "H -1.682 -0.361 3.500", "H -3.141 -0.753 3.894", "H 0.774 3.019 -1.423", "H 2.274 1.878 -0.249"]}, "run_times": ["search by a learned potential (OrbMol-v2) plus a model of solvation (32 atoms): 900 s on 32 vCPUs (AMD EPYC).", "convergence of saddles, with the descents to their ends, by B3LYP-D4 in C-PCM water, in PySCF, 5 runs (32 atoms): 1,118 to 1,656 s each on 16 vCPUs (AMD EPYC, Intel Xeon).", "relaxation of the lowest candidates by B3LYP-D4 in C-PCM water, in PySCF, 3 runs (32 atoms): 867 to 1,057 s each on 16 vCPUs (AMD EPYC, Intel Xeon).", "vibrations by B3LYP-D4 in C-PCM water, in PySCF, 5 runs (32 atoms): 1,301 to 1,509 s each on 32 vCPUs (AMD EPYC, Intel Xeon).", "def2-TZVPD single points in PySCF, in four functionals in SMD water, and in ωB97M-V also in C-PCM and a vacuum, 7 runs (32 atoms): 1,047 to 1,845 s each on 8 vCPUs (AMD EPYC, Intel Xeon).", "search by a learned potential (OrbMol-v2) plus a model of solvation, 3 runs (12 to 21 atoms): 290 to 331 s each on 16 vCPUs (AMD EPYC).", "relaxation of the lowest candidates by B3LYP-D4 in C-PCM water, in PySCF, 2 runs (20 to 21 atoms): 330 to 369 s each on 8 vCPUs (AMD EPYC, Intel Xeon).", "vibrations by B3LYP-D4 in C-PCM water, in PySCF, 2 runs (20 to 21 atoms): 409 to 599 s each on 16 vCPUs (AMD EPYC, Intel Xeon).", "relaxation of the lowest candidates by B3LYP-D4 in C-PCM water, in PySCF, 3 runs (3 to 12 atoms): 17 to 139 s each on 4 vCPUs (AMD EPYC).", "vibrations by B3LYP-D4 in C-PCM water, in PySCF, 3 runs (3 to 12 atoms): 7 to 170 s each on 4 vCPUs (AMD EPYC).", "search by a learned potential (OrbMol-v2) plus a model of solvation, 2 runs (3 to 4 atoms): 10 to 60 s each on 4 vCPUs (AMD EPYC).", "def2-TZVPD single points in PySCF, in four functionals in SMD water, and in ωB97M-V also in C-PCM and a vacuum, 5 runs (3 to 21 atoms): 18 to 636 s each on 4 vCPUs (AMD EPYC, Intel Xeon)."]}